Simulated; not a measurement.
{"formula": "Fe14CoGe", "space_group": "Cmmm", "property": "magnetic moments under pressure", "method": {"name": "r²SCAN, from cells of slightly less and more volume with the shape and atoms relaxed, at 0 K", "program": "dft", "known_error": "In our tests of r²SCAN on three strongly magnetic metals, the net moment's fall with pressure was within 12% of the measured one in two of them, but three times too small in YFe₂, and in 29 crystals whose d ln m/d ln V was 1 or more, another meta-GGA found no magnetic order in half, and typically differed by a factor of two in the rest."}, "notes": ["The remaining notes are on the crystal's structure and ground state.", "r²SCAN puts the magnetic metals Cr, Fe and Co too low in energy beside many of their compounds, so one that has been made can seem unstable, most of all where that element is among its competing phases.", "r²SCAN can give a metal moments that are too large, or that the real one lacks, and can choose the wrong order."], "structure": {"cell": {"a": 5.793, "b": 8.069, "c": 8.069}, "sites": [["Fe", "2a", 0, 0, 0], ["Fe", "2b", 0.5, 0, 0], ["Fe", "4e", 0.25, 0.25, 0], ["Fe", "4f", 0.25, 0.25, 0.5], ["Fe", "8n", 0, 0.247, 0.2508], ["Fe", "8o", 0.2568, 0, 0.2483], ["Co", "2c", 0.5, 0, 0.5], ["Ge", "2d", 0, 0, 0.5]], "relaxed_in": "r²SCAN", "starting_structure": "a calculated one from the Alexandria database"}, "values": {"log_moment_slope_with_log_volume": 0.54, "hydrostatic_bulk_modulus_GPa": 177}, "ground_state": {"method": "r²SCAN", "program": "dft", "energy_above_hull_meV_per_atom": 14, "magnetic_order": "ferromagnetic"}, "notes_on_the_results": {"notes": ["With 2% less and more volume (steps of 0.02 in ln V), and the shape and atoms relaxed, in the same magnetic order, the pressure changes by +3.71 and −3.35 GPa, which is a bulk modulus of 177 GPa. Each 1% of volume changes a by 0.40%, b by 0.29% and c by 0.31%.", "The integral of the spin density's size, which is 2.70 μB per atom, changes by −1.09% when squeezed and by +1.08% when stretched, so d ln m/d ln V is 0.54. The net moment changes by −0.326 and +0.333 μB per formula unit."]}, "run_times": {"this_property": ["r²SCAN relaxation in a fixed cell, 8 runs (16 atoms, 500 k-points, spin-polarised): from 28 s (2 steps) to 72 s (4 steps) on 16 vCPUs (AMD EPYC), summing to 6.8 min."]}}